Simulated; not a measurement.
{"formula": "K3CeDy3Se8", "space_group": "R-3m", "property": "effective masses", "method": {"name": "r²SCAN+rVV10 without spin–orbit coupling or phonons, as the bare bands' conductivity masses, averaged over each edge's carriers at 300 K", "program": "Our DFT code and BoltzTraP2 26.3.1"}, "notes": ["A carrier's mass is the harmonic mean over directions.", "The distance to the next band is the least at one k-point, among the states within 0.1 eV of the edge.", "A density-of-states mass gives the effective density of states at 300 K, and can lie under the conductivity mass where a band isn't parabolic.", "Real 4f levels, which are left out, can lie within the gap, and then take the place of a band edge.", "Spin–orbit coupling splits a degenerate valence top, and can make the holes' density-of-states mass lighter.", "Values are capped at 50 mₑ. A heavier mass is only rough, and the interpolation's noise can make it far too light.", "Coordinates of k are in the reciprocal axes of the conventional cell.", "The remaining notes are on the crystal's structure and ground state.", "Dy is calculated as trivalent, with its 4f electrons held in the core, so their moment and levels are left out. Its PAW file is pslibrary's, regenerated with an added f projector that was set by agreement with VASP.", "r²SCAN leaves the 4f electron of trivalent Ce at the Fermi level, which can make an insulator a metal. A partly filled 4f shell has several states in r²SCAN, and a calculation can end in one that is up to 0.1 eV per atom above the lowest."], "caution": "Some of these results are doubtful; see the notes after them.", "values": {"electron_mass_mₑ": "over 50", "electron_masses_by_direction_mₑ": {"in the ab plane": "over 50", "along c": "over 50"}, "electron_density_of_states_mass_mₑ": 30, "effective_density_of_conduction_states_at_300_K_per_cm3": 4.1e+21, "conduction_bottom_at": "zone-boundary point k = (0, 0.5, 1)", "distance_to_the_next_conduction_band_eV": 0.17, "hole_mass_mₑ": 1.1, "hole_masses_by_direction_mₑ": {"in the ab plane": 0.74, "along c": 8.4}, "hole_density_of_states_mass_mₑ": 2.2, "effective_density_of_valence_states_at_300_K_per_cm3": 8.3e+19, "valence_top_at": "Γ", "distance_to_the_next_valence_band_eV": 0.0}, "structure": {"cell": {"a": 8.303, "c": 22.868}, "sites": [["K", "9d", 0.5, 0, 0.5], ["Ce", "3a", 0, 0, 0], ["Dy", "9e", 0.5, 0, 0], ["Se", "6c", 0, 0, 0.2645], ["Se", "18h", 0.1669, 0.8331, 0.0682]], "relaxed_in": "r²SCAN+rVV10", "starting_structure": "a calculated one from the Alexandria database"}, "ground_state": {"method": "r²SCAN+rVV10", "program": "our DFT code", "energy_above_hull_meV_per_atom": 33, "magnetic_order_without_the_4f_moments_of_Dy": "none"}, "notes_on_the_results": {"notes": ["The conduction band comes within 0.02 eV of its bottom at Γ too.", "Electrons, whose edge lies at the zone-boundary point k = (0, 0.5, 1): 2100 mₑ in the ab plane and 39000 along c, with a harmonic mean of 3100. Their band comes within 0.02 eV of that edge at Γ, where the gap counts as direct. Their density-of-states mass, with all bands and valleys, is 30.0 mₑ. At the edge's own wavevector, the next band lies 0.17 eV higher. Among the states within 0.1 eV of the edge, that vertical distance is no smaller.", "Two bands meet at the valence top, to within 5 meV.", "HSE06 puts the conduction bottom at zone-boundary point k = (0, 0, 1.5), so the electrons' masses may differ from these.", "The gap of these bands, 1.09 eV, is well under HSE06's, 1.97, so their edges may be other states than the real ones, or have other shapes.", "The conduction band may be cerium's 4f, which r²SCAN misplaces.", "The remaining notes are on the crystal's structure and ground state.", "At its size, the gap in r²SCAN+rVV10 is typically 20 to 40% too narrow, by our tests, and can be under half the real one.", "Its Ce comes out tetravalent, with no moment, which is doubtful in a compound without N, O, F or Cl: in our tests Ce was trivalent in all 30 such compounds that had a gap and a measured structure, though most of their formulas ask for that. So the real crystal, if it exists, may have moments on Ce, and then a narrower gap or none, whatever the method's usual error."], "on_the_method": {"known_error": "We have no test on bands as narrow as its electrons', whose masses depend strongly on the functional, and whose real carriers often hop as small polarons."}}, "run_times": {"this_property": ["Our DFT code, r²SCAN+rVV10 single point with band energies, 6 runs (15 atoms, 25 k-points): from 11 s (bands at 19 k-points) to 79 s (bands at 320 k-points) on 16 vCPUs (Intel Xeon), summing to 4.0 min.", "Our DFT code, r²SCAN+rVV10 single point with band energies (15 atoms, 25 k-points, bands at 1 k-point): 10 s on 4 vCPUs (Intel Xeon).", "BoltzTraP2, band interpolation and Boltzmann transport (15 atoms, 12 bands, 339 irreducible k-points): 12 s on 4 vCPUs (Intel Xeon).", "Together these used 65 vCPU-minutes."]}}